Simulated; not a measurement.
{"formula": "C10H4Cl2N2S", "space_group": "P-1", "property": "band gap under pressure", "method": {"name": "r²SCAN+rVV10, from cells of slightly less and more volume with the shape and atoms relaxed, at 0 K", "program": "dft", "known_error": "In our tests of r²SCAN on nine mostly stiff crystals without moments, the gap's dE/d ln V was on average 1.0 eV from the measured one and its dE/dP 7 meV per GPa, though a soft crystal's error per GPa can be many times that."}, "notes": ["Its molecules, chains or layers are only weakly bound to one another, so the modulus, and any slope per GPa, is rough."], "caution": "The crystal's structure or ground state is in some doubt; see the notes after the results.", "values": {"gap_slope_with_pressure_meV_per_GPa": -153, "gap_slope_with_log_volume_eV": 1.83, "least_direct_gap_slope_with_log_volume_eV": 1.83, "hydrostatic_bulk_modulus_GPa": 11.9}, "structure": {"cell": {"a": 6.647, "b": 8.581, "c": 9.459, "alpha": 67.71, "beta": 82.33, "gamma": 70.02}, "sites": [["C", "2i", 0.1525, 0.3066, 0.3436], ["C", "2i", 0.1799, 0.3295, 0.1897], ["C", "2i", 0.1937, 0.0682, 0.6143], ["C", "2i", 0.2032, 0.1337, 0.4499], ["C", "2i", 0.2559, 0.1836, 0.1415], ["C", "2i", 0.262, 0.8857, 0.6707], ["C", "2i", 0.2803, 0.9867, 0.401], ["C", "2i", 0.2865, 0.7505, 0.8172], ["C", "2i", 0.3066, 0.0111, 0.2465], ["C", "2i", 0.3194, 0.8286, 0.5364], ["H", "2i", 0.0949, 0.4193, 0.3808], ["H", "2i", 0.1453, 0.4623, 0.1045], ["H", "2i", 0.2753, 0.2067, 0.0203], ["H", "2i", 0.366, 0.8979, 0.2101], ["N", "2i", 0.355, 0.5821, 0.8428], ["N", "2i", 0.3929, 0.6663, 0.5403], ["S", "2i", 0.4284, 0.5037, 0.7049], ["Cl", "2i", 0.1066, 0.2107, 0.7119], ["Cl", "2i", 0.2173, 0.8094, 0.9784]], "relaxed_in": "r²SCAN+rVV10", "starting_structure": "a measured one from the Crystallography Open Database"}, "ground_state": {"method": "r²SCAN+rVV10", "program": "dft", "energy_above_hull_meV_per_atom": 334, "band_gap_eV": 1.6, "magnetic_order": "none"}, "notes_on_the_results": {"notes": ["With 2% less and more volume (steps of 0.02 in ln V), and the shape and atoms relaxed, the pressure changes by +0.26 and −0.22 GPa, which is a bulk modulus of 11.9 GPa. Each 1% of volume changes a by 0.44%, b by 0.28% and c by 0.32%, and the angles too.", "The r²SCAN+rVV10 gap changes by −37 meV when squeezed and by +36 meV when stretched, so dE/d ln V is 1.83 eV and dE/dP is −153.2 meV per GPa.", "The gap stays direct, so the least direct gap has nearly the same slope.", "The remaining notes are on the crystal's structure and ground state.", "Its volume ends 7% smaller than in the measured structure from which it began. The calculation leaves out thermal and zero-point expansion.", "In our tests on crystals of molecules, so narrow a gap in r²SCAN+rVV10 was typically 25 to 40% narrower than HSE06's, which may itself be too narrow."]}, "run_times": {"this_property": ["r²SCAN+rVV10 relaxation in a fixed cell, 11 runs (38 atoms, 112 k-points): from 24 s (1 step) to 96 s (9 steps) on 16 vCPUs, summing to 8.6 min.", "r²SCAN+rVV10 single point with band energies, 3 runs (38 atoms, 24 k-points, bands at 48 k-points): 8 to 11 s each on 16 vCPUs (AMD EPYC), summing to 28 s.", "Together these used 2.4 vCPU-hours."]}}